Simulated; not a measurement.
{"formula": "DyNbO4", "space_group": "I4_1/a", "property": "point defect", "of": {"defect": "Ti on Nb's site"}, "method": {"name": "HSE06 supercell at one k-point, with the atoms held where r²SCAN left them after a search in PBEsol, and corrected for its size", "program": "VASP 6.6.1, with our DFT code for the band gap and the permittivities, and pydefect 0.10.1 for the correction"}, "notes": ["Charges from +3 to −1 were calculated, in a supercell of 60 atoms whose images lie 9.9 Å apart. There, at one mean-value k-point, away from Γ, VASP relaxed 16 defect structures with PBEsol, and then, with r²SCAN, the best at each charge that the defect held. A relaxation stops, often at its first step in the second functional, once it is predicted to gain under 4 meV more in the first or 8 meV in the second, and that gain is counted. One that runs out of steps may have up to 50 meV left. The size correction (after Kumagai and Oba) uses a static permittivity of 14 to 21 by axis.", "VASP then ran HSE06 on four of the defect's structures and on the perfect cell, with the atoms held. Those are the states that were stable in r²SCAN or might become so, with any other spin that lay lowest in PBEsol but that neither of the two could hold, and the hybrid hasn't tested any other charge. The valence-band top is the perfect cell's highest level, moved by r²SCAN's step from its k-point to the true top, and the gap of 5.5 eV is HSE06's by our DFT code. The 4f electrons of Dy are held in the core, so any band edge, level or trapping that they would bring is left out.", "Where Ti has a partly filled d or f shell, its levels are less sure, since its structures and spins come from semilocal functionals, and a hybrid too can misplace such a shell.", "This Ti has no valence electron left to give once the defect's charge is −1, so at +1 the further holes are on the host's atoms. Only the nearest neighbours are listed, so longer bonds may be left out.", "In such a compound of Nb, HSE06's gap may be too wide as well as too narrow, and the levels' depths err with it.", "The remaining notes are on the crystal's structure and ground state.", "Dy is calculated as trivalent, with its 4f electrons held in the core, so their moment and levels are left out. Its PAW file is pslibrary's, regenerated with an added f projector that was set by agreement with VASP.", "The gap in r²SCAN is usually too narrow, but the 4f levels that are left out, above all Pr's and Tb's, can really lie inside a wide gap, and make the real one narrower still."], "caution": "Some of these results are doubtful; see the notes after them.", "values": {"host_band_gap_eV": 5.46, "stable_charges": [1, -1], "transition_levels": [{"charges": "+1/-1", "above_valence_band_eV": 1.2, "below_conduction_band_eV": 4.26}]}, "structure": {"origin_choice": 2, "cell": {"a": 5.191, "c": 10.965}, "sites": [["Dy", "4a", 0, 0.25, 0.125], ["Nb", "4b", 0, 0.25, 0.625], ["O", "16f", 0.1778, 0.0003, 0.2852]], "relaxed_in": "r²SCAN", "starting_structure": "a calculated one from the Materials Project"}, "ground_state": {"method": "r²SCAN", "program": "our DFT code", "energy_above_hull_meV_per_atom": 0, "magnetic_order_without_4f_moments": "none"}, "notes_on_the_results": {"notes": ["As the Fermi level rises through the gap, the defect's charge goes from +1 to −1. (+1/−1) lies 1.20 eV above the valence-band top and 4.26 eV below the conduction-band bottom. It takes more than one electron at once (negative U), and there the charge 0 lies 0.33 eV higher.", "Counting from the valence-band top, the study from r²SCAN's energies, in the same gap, has (+1/−1) at 1.07 eV.", "At a charge of −1, it has 4 O at 1.86 Å, where Nb had 4 O at 1.87 Å. At a charge of +1, it has 5 O at 1.81 to 2.11 Å, where Nb had 4 O at 1.87 Å, and lies 0.5 Å off the site, and one O atom has moved 1.0 Å off its site, and two O have formed a bond of 1.50 Å.", "At a charge of +1, HSE06 leaves a force of 1.3 eV/Å, net of any in the perfect cell, on an atom, so that state might gain up to some tenths of an eV by relaxing.", "Another form of this crystal is 3 meV per atom lower, so this one may be unstable to a distortion that this supercell can't hold."], "on_the_method": {"known_error": "Only two deep acceptors' levels were checked, which were 0.06 and 0.13 eV deeper than measured."}}, "run_times": {"this_property": ["Our DFT code, r²SCAN single point (12 atoms, 75 k-points): 5 s on 4 vCPUs (Intel Xeon).", "Our DFT code, HSE06 single point with band energies (12 atoms, 32 k-points, bands at 3 k-points): 28 s on 16 vCPUs (AMD EPYC).", "Our DFT code, r²SCAN single point with band energies (12 atoms, 128 k-points, bands at 4 k-points): 5 s on 4 vCPUs (Intel Xeon).", "Our DFT code, r²SCAN DFPT Γ-point phonons, permittivity and Born charges with their ground state (12 atoms, 75 k-points): 5.8 min on 4 vCPUs (Intel Xeon 6975P-C).", "pydefect, finite-size charge corrections, 24 runs: 1 to 3 s each on 4 vCPUs (AMD EPYC), summing to 57 s.", "Its runs, timed or not, include those on the perfect crystal, and the semilocal search for the defect's structures."]}}